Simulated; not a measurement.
{"formula": "Ca2Ta2O7", "space_group": "Fd-3m", "property": "surface energy and band edges", "of": {"face": "(3 1 1)", "terminations": ["3 O, with O at 0.20 Å beneath it as cut", "2 O, with Ca3Ta at 0.21 Å beneath it as cut"]}, "method": {"name": "r²SCAN on a slab, with HSE06 for the band edges that are marked so", "program": "dft", "known_error": "We haven't tested such a face's values against measurement."}, "notes": ["The surface stress is rough: in our test on one face of a metal, it went from 0.8 to 1.9 N/m with the mesh and the thickness.", "The cut breaks 15.5 Ca–O (2.26 to 2.65 Å) and 7.8 Ta–O (1.97 Å) bonds per nm², for the two new faces together.", "The slab's two sides differ, so its energy and stress are their means, and any pair of numbers is in the order of the terminations.", "The slab is bare and stoichiometric. A learned potential (PET-OMat) chose its cut and starting positions, from which r²SCAN relaxed it, with its middle held. A reconstruction may have been missed.", "The values leave out spin–orbit coupling.", "The remaining notes are on the crystal's structure and ground state.", "A real form can lie above another if it is made at high pressure or temperature. DFT can also misrank two forms, as r²SCAN puts rutile above anatase, and hcp Co above bcc.", "The gap in r²SCAN is typically 20 to 30% too narrow, by our tests."], "caution": "Some of these results are doubtful; see the notes after them.", "values": {"mean_surface_energy_J_per_m2": 1.99, "ionisation_energy_eV": null, "electron_affinity_eV": null, "mean_tensile_surface_stress_averaged_over_directions_N_per_m": -0.2, "outer_atoms_move_out_from_slab_middle_A": [{"O": {"least": -0.25, "greatest": 0.1}}, {"O": -0.04}]}, "structure": {"origin_choice": 2, "cell": {"a": 10.432}, "sites": [["Ca", "16c", 0, 0, 0], ["Ta", "16d", 0.5, 0.5, 0.5], ["O", "8a", 0.125, 0.125, 0.125], ["O", "48f", 0.4326, 0.125, 0.125]], "relaxed_in": "r²SCAN", "starting_structure": "a measured one from the Crystallography Open Database", "slab": {"atoms": 132, "thickness_A": 18.9, "surface_cell": {"a": 7.38, "b": 12.78, "gamma": 106.8}}}, "ground_state": {"method": "r²SCAN", "program": "dft", "energy_above_hull_meV_per_atom": 15, "magnetic_order": "none"}, "notes_on_the_results": {"notes": ["Once relaxed, the slab seems to have an electric field inside, which tilts its levels from one face to the other. So its levels are unreliable, and aren't given as values.", "Relaxing moves O atoms by up to 1.7 Å, so the values are of a face that has rearranged, and may no longer end as it was cut.", "The slab has next to no gap, because its faces have states of their own or charge passes between them. Moments or a larger reconstruction could open a gap and lower the energy.", "The surface stress isn't converged with thickness: a thinner slab gives -0.5 N/m.", "Another cut of this face, which the learned potential puts about as low or lower, wasn't calculated to the end or failed a check.", "The remaining notes are on the crystal's structure and ground state.", "The crystal lies 15 meV per atom above another structure of this formula, one built by analogy with a form of Ca₂Nb₂O₇, in space group P2_1."]}, "run_times": {"this_property": ["The learned potential PET-OMat, first guess at the structure, which DFT may not use (22 atoms): 8 s on 4 vCPUs (AMD EPYC).", "The learned potential PET-OMat, screening and relaxations of candidate slabs, 5 runs (at most 128 atoms): from 87 s (1 face) to 5.2 min (7 faces) on 16 vCPUs (AMD EPYC), summing to 17 min.", "r²SCAN relaxation in a fixed cell, 5 runs (cell with vacuum): from 3.0 min (66 atoms, 6 k-points, 5 steps) to 90 min (132 atoms, 15 k-points, 8 steps) on 16 vCPUs (AMD EPYC), summing to 2.5 h.", "r²SCAN single point, 16 runs: from 10 s (22 atoms, 99 k-points) to 24 min (176 atoms, 9 k-points, cell with vacuum) on 16 vCPUs, summing to 88 min.", "r²SCAN single point, 6 runs: from 9 s (22 atoms, 48 k-points) to 99 s (66 atoms, 4 k-points, cell with vacuum) on 4 vCPUs (AMD EPYC), summing to 2.7 min.", "r²SCAN single point, 5 runs (cell with vacuum): from 14 min (132 atoms, 64 k-points) to 58 min (176 atoms, 32 k-points) on 32 vCPUs (AMD EPYC), summing to 2.2 h.", "r²SCAN single point with band energies (110 atoms, 6 k-points, bands at 14 k-points, cell with vacuum): 9.4 min on 16 vCPUs (AMD EPYC).", "r²SCAN single point with band energies (22 atoms, 3×3×3 k-mesh, bands at 1 k-point): 4 s on 4 vCPUs (AMD EPYC).", "r²SCAN single point with band energies (132 atoms, 40 k-points, bands at 17 k-points, cell with vacuum): 28 min on 32 vCPUs (AMD EPYC).", "HSE06 single point, 2 runs: 26 s (22 atoms, 3×3×3 k-mesh) and 23 min (66 atoms, 4 k-points, cell with vacuum) on 16 vCPUs (AMD EPYC).", "HSE06 single point (88 atoms, 6 k-points, cell with vacuum): 93 min on 32 vCPUs (AMD EPYC).", "Together these used 211 vCPU-hours.", "These runs were for 6 cuts of its faces together."]}}